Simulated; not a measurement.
{"formula": "CaLa5P6", "space_group": "C2/m", "property": "relaxed structure and formation energy", "method": {"name": "r²SCAN+rVV10", "program": "dft"}, "notes": ["A learned potential took the relaxation's first steps, and DFT finished it. No distortion of lower symmetry was looked for, except any that an order of spins or orbitals brings, so the crystal may be unstable against one.", "The hull is built from a list of measured and predicted phases of these elements, in the same method. Most of those were relaxed by a learned potential and then loosely by DFT, which in a few left the potential's cell as it was.", "The states at the Fermi level are averaged over about 0.1 eV.", "A label such as La1 counts that element's sites, in the structure's order.", "Our list of phases has no other structure of this formula, so none was compared."], "values": {"formation_energy_eV_per_atom": -1.665, "energy_above_hull_meV_per_atom": 66, "cohesive_energy_eV_per_atom": 5.38, "band_gap_eV": 0.0, "states_at_fermi_level_per_eV_per_atom": 0.62, "unenhanced_sommerfeld_coefficient_mJ_per_K2_per_mol_of_atoms": 1.45, "density_g_per_cm3": 4.66, "volume_Å3_per_atom": 27.31, "magnetic_order": "none", "dimensions_of_bonding": 3, "is_polar": false, "nearest_neighbours_Å": {"La–P": 2.99, "Ca–P": 3.03}, "neighbours": {"Ca": "6 P at 3.03 Å [CaP₆ octahedron]", "La1": "6 P (2 at 2.99 and 4 at 3.02 Å) [LaP₆ octahedron]", "La2": "6 P (4 at 3.00 and 2 at 3.01 Å) [LaP₆ octahedron]", "La3": "6 P (2 at 3.00, 2 at 3.01 and 2 at 3.02 Å) [LaP₆ octahedron]", "P1": "5 La (1 at 2.99 and 4 at 3.01 Å) and 1 Ca at 3.03 Å", "P2": "5 La (3 at 3.00 and 2 at 3.02 Å) and 1 Ca at 3.03 Å"}, "lowest_mixture_of_other_formulas": [{"formula": "LaP", "space_group": "Fm-3m", "share_of_atoms": 0.833, "formation_energy_eV_per_atom": -1.819, "structure_is_from": "the Materials Project"}, {"formula": "CaP", "space_group": "P-62m", "share_of_atoms": 0.167, "formation_energy_eV_per_atom": -1.288, "structure_is_from": "the Materials Project"}], "energy_above_that_mixture_meV_per_atom": 66}, "structure": {"cell": {"a": 7.376, "b": 12.787, "c": 7.371, "beta": 109.5}, "sites": [["Ca", "2a", 0, 0, 0], ["La", "2d", 0, 0.5, 0.5], ["La", "4g", 0, 0.3333, 0], ["La", "4h", 0, 0.1658, 0.5], ["P", "4i", 0.2523, 0, 0.7488], ["P", "8j", 0.2485, 0.332, 0.7497]], "relaxed_in": "r²SCAN+rVV10", "before_relaxation": {"source": "a guess, made by putting other elements into a known structure and scaling its cell", "space_group": "C2/m", "cell": {"a": 7.328, "b": 12.684, "c": 7.325, "beta": 109.48}, "sites": [["Ca", "2a", 0, 0, 0], ["La", "2d", 0, 0.5, 0.5], ["La", "4g", 0, 0.3326, 0], ["La", "4h", 0, 0.1643, 0.5], ["P", "4i", 0.2604, 0, 0.7431], ["P", "8j", 0.2409, 0.327, 0.7427]]}}, "notes_on_the_results": {"notes": ["Through its 6 P, Ca shares edges with 12 La, and corners with 6 La. Through their 6 P, La1 and La3 each share edges with 2 Ca and 10 La, and corners with 2 Ca and 4 La (La–P–La 179°). Through its 6 P, La2 shares edges with 3 Ca and 9 La, and corners with 6 La (La–P–La 179°).", "The formation energy is relative to fcc Ca, double hcp La and black P (measured enthalpies usually start from red P or else from white P, which lies higher).", "No lower state came from starting with parallel spins."], "on_the_method": {"known_error": "On compounds with a large volume per atom in our tests, it missed measured formation enthalpies by 0.06 eV per atom and volumes by 1.7% on average. Its competing phases and elements may have used any of our builds. Put on one zero, their energies agreed within 0.13 meV per atom in nine of ten, but about one magnetic run in fifty ended in another state."}}, "run_times": {"relaxation_and_ground_state": ["The learned potential PET-MAD, first guess at the structure, which DFT may not use (12 atoms): 12 s on 4 vCPUs (AMD EPYC).", "r²SCAN+rVV10 single point (12 atoms, 3×3×3 k-mesh, spin-polarised): 17 s on 4 vCPUs (AMD EPYC).", "r²SCAN+rVV10 single point, 4 runs (12 atoms): from 6 s (108 k-points, light settings) to 16 s (288 k-points) on 16 vCPUs, summing to 42 s.", "r²SCAN+rVV10 relaxation (12 atoms, 5×5×5 k-mesh, 4 steps): 14 s on 16 vCPUs (AMD EPYC).", "r²SCAN+rVV10 single point with band energies (12 atoms, 135 k-points, bands at 241 k-points): 21 s on 16 vCPUs (AMD EPYC).", "Together these used 22 vCPU-minutes."]}}